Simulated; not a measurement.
{"formula": "BaMn3(BO3)4", "space_group": "R32", "property": "plasma frequency and Fermi velocity", "method": {"name": "r²SCAN+U (U = 1.7 eV on Mn)", "program": "The DFT code and BoltzTraP2 26.3.1", "known_error": "In our tests on 28 metals, its plasma frequencies missed the measured ones by 13% in the median and were mostly too high, most of all in the magnets Fe and FeSn, at 1.7 and 2.6 times the measured."}, "notes": ["BoltzTraP2 interpolated the bands from 344 irreducible k-points. The sums over the Fermi surface are at 300 K, without spin–orbit coupling. The plasma frequency is Drude's, unscreened. All electrons are taken to have one mean free path λ, which isn't calculated. Correlations that make electrons heavier are left out.", "These figures depend on the U, and this method can leave a real Mott insulator metallic.", "These are the figures of the magnetic order that is given, and can change much with that order.", "The remaining notes are on the crystal's structure and ground state.", "r²SCAN+U can choose the wrong magnetic order, or give one to a crystal that really has none."], "caution": "The crystal's structure or ground state is in some doubt; see the notes after the results.", "structure": {"cell": {"a": 9.583, "c": 7.875}, "sites": [["Ba", "3a", 0, 0, 0], ["Mn", "9d", 0.5516, 0, 0], ["B", "3b", 0, 0, 0.5], ["B", "9e", 0.4411, 0, 0.5], ["O", "9e", 0.5884, 0, 0.5], ["O", "9e", 0.8556, 0, 0.5], ["O", "18f", 0.0273, 0.2207, 0.207]], "relaxed_in": "r²SCAN+U (U = 1.7 eV on Mn)", "starting_structure": "a calculated one from the Alexandria database"}, "values": {"plasma_frequency_eV": 0.92, "rms_fermi_velocity_1e5_m_per_s": 1.59, "resistivity_times_mean_free_path_1e-16_ohm_m2": 96.4, "lowest_plasma_frequency_eV": 0.8, "highest_plasma_frequency_eV": 1.13, "resistivity_times_mean_free_path_along_best_axis_1e-16_ohm_m2": 64.2, "resistivity_times_mean_free_path_along_worst_axis_1e-16_ohm_m2": 129, "spin_polarisation_of_current_percent": 100}, "ground_state": {"method": "r²SCAN+U", "program": "dft", "energy_above_hull_meV_per_atom": 94, "magnetic_order": "ferromagnetic"}, "notes_on_the_results": {"notes": ["The plasma frequency is 0.80 eV in the ab plane and 1.13 along c, with a root mean square of 0.92.", "The resistivity times λ is 129 × 10⁻¹⁶ Ω m² in the ab plane and 64.2 along c, with a harmonic mean of 96.4.", "The mean plasma frequency is 0.92 eV for the majority spin and 0.00 eV for the minority spin, which add in squares. In these sums the two spins have 0.13 and 0.00 states per eV and atom. With one relaxation time, the current's spin polarisation is 100%, in favour of the majority spin.", "The remaining notes are on the crystal's structure and ground state.", "The crystal comes out as a metal with its U, which suits insulators: a U favours moments, and an order of charges or orbitals that would open a gap can be missed."]}, "run_times": {"this_property": ["r²SCAN+U single point with band energies, 5 runs (20 atoms, 8×8×8 k-mesh, spin-polarised): from 42 s (bands at 52 k-points) to 80 s (bands at 320 k-points) on 16 vCPUs (AMD EPYC), summing to 5.3 min.", "BoltzTraP2, band interpolation and Boltzmann transport, 3 runs (20 atoms, 5 bands): from 3 s (52 irreducible k-points) to 4 s (344 irreducible k-points) on 4 vCPUs (AMD EPYC), summing to 10 s.", "Together these used 85 vCPU-minutes."]}}